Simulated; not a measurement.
{"formula": "ZrO2", "space_group": "P2_1/c", "property": "a dopant's or impurity's charge states, levels and formation energy", "of": {"defect": "interstitial Al"}, "series": ["Guests between the atoms in ZrO2 (P2_1/c)", "Al between the atoms in different crystals"], "results": {"r²SCAN": {"method": {"name": "r²SCAN supercell at one k-point, searched from several starting structures in PBEsol, corrected for its size, and set against HSE06's band edges, with the energies of the states that are stable or nearly so from a larger supercell of 144 atoms", "program": "VASP 6.6.1 for the supercells and the alignment of the band edges, and our DFT code for the host's permittivities, gap in HSE06 and competing phases, with our own scripts for the search, the relaxations and the size correction", "known_error": "As it's run here, against 10 measured levels of interstitials (all in Si or Ge), this method was 0.08 eV off on average, or 7% of the gap (18% at worst), where guessing mid-gap is 27% off. Any that it didn't find in the gap (2) count as at its edge. That passed our mark. The tests of the method as it's run here weren't blind: the calculation, and our rules for which values count, were refined after results on those cases had been seen, though nothing was fitted to them. Formation energies were checked only for 8 interstitial 3d metals in Si, and were 0.43 eV (16%) from measured ones on average, and mostly too low.", "formation_energies": "They are VASP's, all lowered by 0.03 eV, which is our DFT code's difference from it on single points at a charge of +3, each with its own elements. That is because VASP's PAW files here are lighter."}, "values": {"host_band_gap_in_HSE06_eV": 5.21, "stable_charges": [3, 2, 1, 0], "further_charges_may_be_stable": true, "transition_levels": [{"charges": "+3/+2", "rests_on": "the carrier's orbital in the distorted cell without it, which avoids self-interaction", "above_valence_band_eV": 4.19, "below_conduction_band_eV": 1.02, "kind": "electron localised at the defect"}, {"charges": "+2/+1", "above_valence_band_eV": null, "below_conduction_band_eV": null}, {"charges": "+1/0", "above_valence_band_eV": null, "below_conduction_band_eV": null}], "formation_energy_with_fermi_level_at_valence_band_top_eV": {"+3": -8.9, "+2": -4.71, "+1": -0.29, "0": null}, "formation_energy_with_fermi_level_in_mid_gap_eV": -1.09, "growth_for_these_energies": {"favours_the_defect": "most", "chemical_potentials_from_elements_at_0_K_eV": {"Al": -0.49}, "in_equilibrium_with": ["solid ZrAl₂ from the Materials Project", "solid Al₂O₃ from the Materials Project"]}, "unpaired_electrons": {"+3": 0, "+2": 1, "+1": 0}, "capture_of_a_carrier": {"charge_before": 2, "captures": "hole", "zero_phonon_line_eV": 4.19, "relaxation_energy_eV": 0.92, "mean_phonon_energy_meV": 75, "huang_rhys_factor": 12.4, "classical_barrier_to_nonradiative_capture_eV": 2.88, "emission_peak_if_radiative_eV": 3.27, "emission_width_at_300_K_eV": 0.65}}, "bader_charges": {"method": "Bader's partition of r²SCAN's density in our DFT code, on VASP's structures and spins, in units of e. They are usually much smaller than formal charges.", "by_the_cell's_charge": {"+3": {"guest": 2.56, "nearest_neighbours": [{"element": "O", "count": 5, "mean_charge": -1.47, "in_the_perfect_crystal": -1.33}]}, "+1": {"guest": 1.81, "nearest_neighbours": [{"element": "O", "count": 4, "mean_charge": -1.49, "in_the_perfect_crystal": -1.34}]}}}, "second_code": {"method": "Our DFT code repeated the stable states in r²SCAN as single points on VASP's structures and spins, with its own PAW files and its own energies of the elements. It then searched each for a lower electronic state, with the spin free and the atoms held. The structures, the band edges, any change in a larger supercell and any hydrogen-like estimate are taken from the first calculation, so those aren't checked. For a localised carrier only the closed shell at its structure was repeated, since its energy is taken from that.", "levels_above_valence_band": {"(+3/+2)": {"VASP_eV": 4.19, "dft_eV": 4.21, "difference_as_percent_of_the_gap": 0.3}}, "formation_energy_from_the_elements_in_mid_gap": {"VASP_eV": -1.55, "dft_eV": -1.58, "difference_as_percent": -1.7}, "search_by_charge": {"+3": "It found no state more than 0.05 eV lower.", "+1": "It found no state more than 0.05 eV lower."}}}, "HSE06": {"method": {"name": "HSE06 supercell at one k-point, with the atoms relaxed from where r²SCAN left them after a search in PBEsol, and corrected for its size, with r²SCAN's changes of energy in a larger supercell of 144 atoms", "program": "Our DFT code, after the semilocal runs in VASP 6.6.1, with our own scripts for the search, the relaxations and the size correction", "known_error": "As it's run here, against 9 measured levels of interstitials (all in Si or Ge), this method was 0.13 eV off on average, or 12% of the gap (28% at worst), where guessing mid-gap is 26% off. Any that it didn't find in the gap (2) count as at its edge. That missed our pass mark, since it lacked over a fifth of the levels. It gave no value for 1 more. The tests of the method as it's run here weren't blind: the calculation, and our rules for which values count, were refined after results on those cases had been seen, though nothing was fitted to them."}, "values": {"host_band_gap_eV": 5.29, "stable_charges": [3, 1, 0], "further_charges_may_be_stable": true, "transition_levels": [{"charges": "+3/+1", "above_valence_band_eV": 4.36, "below_conduction_band_eV": 0.93}, {"charges": "+1/0", "above_valence_band_eV": null, "below_conduction_band_eV": null}]}}, "DD-RSH-CAM": {"method": {"name": "DD-RSH-CAM supercell at one k-point, with the atoms relaxed from where r²SCAN left them after a search in PBEsol, and corrected for its size, with r²SCAN's changes of energy in a larger supercell of 144 atoms", "program": "Our DFT code, after the semilocal runs in VASP 6.6.1, with our own scripts for the search, the relaxations and the size correction", "known_error": "As it's run here, against 9 measured levels of interstitials (all in Si or Ge), this method was 0.23 eV off on average, or 20% of the gap (54% at worst), and mostly too high, where guessing mid-gap is 26% off. Any that it didn't find in the gap (2) count as at its edge. That missed our pass mark, since it lacked over a fifth of the levels. It gave no value for 1 more. The tests of the method as it's run here weren't blind: the calculation, and our rules for which values count, were refined after results on those cases had been seen, though nothing was fitted to them."}, "values": {"host_band_gap_eV": 6.33, "stable_charges": [3, 1, 0], "further_charges_may_be_stable": true, "transition_levels": [{"charges": "+3/+1", "above_valence_band_eV": 5.04, "below_conduction_band_eV": 1.29}, {"charges": "+1/0", "above_valence_band_eV": null, "below_conduction_band_eV": null}]}}}, "agreement": "The functionals r²SCAN, HSE06 and DD-RSH-CAM agree that this defect can turn positive (a donor level), but not on its charges: in r²SCAN it is stable at a charge of +3, +2, +1 and 0; in HSE06 and DD-RSH-CAM at +3, +1 and 0. A level counts here however deep it is, and needn't dope the crystal. Further charges may be stable in each. The one level that can be compared is (+3/+1): HSE06 and DD-RSH-CAM put it 82% and 80% of the way up their gaps, and differ by 2% of the gap. Levels that aren't settled in r²SCAN, HSE06 and DD-RSH-CAM are left out of this comparison, and may differ more. These results aren't independent: the hybrids start from r²SCAN's structures and spins, or from each other's, and try no other charge, and r²SCAN takes HSE06's band edges.", "formation_energy_from_the_elements_in_mid_gap": {"about": "The guest comes from its element at 0 K, and any atom that it replaces returns to its own, so no compound limits their chemical potentials. The Fermi level is in the middle of HSE06's gap, and each method has its own lowest charge there. The elements have r²SCAN's structures and magnetic orders in each method, but for weak moments and moves worth under 0.05 eV, and any change that r²SCAN found in a larger supercell is added in each. Unless it's noted otherwise, the r²SCAN and rev-vdW-DF2 values are VASP's, shifted by our DFT code's difference from it on single points in r²SCAN. The HSE06 value comes from the same code and supercells as its levels, with no dispersion forces. The rev-vdW-DF2 value comes from single points in VASP on r²SCAN's structures and spins, at each charge within 0.5 eV of the lowest in r²SCAN. HSE06's and rev-vdW-DF2's formation energies haven't been checked against measurements.", "r²SCAN": {"program": "VASP, shifted towards our DFT code", "charge": 3, "energy_eV": -1.58}, "HSE06": {"program": "our DFT code", "charge": 3, "energy_eV": -1.58, "by_charge_with_fermi_level_at_valence_band_top_eV": {"+3": -9.51, "+1": -0.8}}, "rev-vdW-DF2": {"program": "VASP, shifted towards our DFT code", "charge": 3, "energy_eV": -1.18}, "agreement": {"on_the_sign": "they agree", "spread_eV": 0.4, "spread_as_percent_of_the_mean_size": 28}}, "explaining_quantities": {"about": "These are for the first supercell, and the charges that came out stable, except those whose energy is only an estimate. Each functional relaxes from the last one's structure, and stops once it's predicted to gain under 8 meV more (16 in r²SCAN, after its first step), so distances may be a few hundredths of an Å off its own minimum, or still the last one's. One k-point can split bonds that should be equal, by as much as 6% for a soft centre in a narrow gap, and so a splitting of that size doesn't show a real distortion. A guest's move off its site may be false too. Orbitals are Kohn–Sham ones at the supercell's one k-point, which misses the band edges, and count from that functional's own valence-band top with no correction for the cell's charge, so they aren't transition levels. The nearest atoms needn't all be bonded.", "host_band_edges_on_r²SCAN's_structure_with_the_mean_potentials_aligned": {"r²SCAN": {"valence_band_top_eV": 0.0, "conduction_band_bottom_eV": 4.15}, "HSE06": {"valence_band_top_eV": -0.7, "conduction_band_bottom_eV": 4.51}}, "host_static_permittivity_in_r²SCAN_principal_values": [16.5, 21.0, 22.8], "r²SCAN": {"moments_and_shares": "within VASP's atomic spheres", "by_charge": {"+3": {"nearest_atoms_Å": {"O": [1.79, 1.81, 1.86, 1.89, 1.89]}, "largest_move_of_a_host_atom_Å": 0.42, "the_cell's_moment_μB": 0, "highest_filled_orbital": {"eV": -0.16, "percent_on_the_guest": 0}, "lowest_empty_orbital": {"eV": 4.18, "percent_on_the_guest": 0}}, "+2": {"nearest_atoms_Å": {"O": [1.81, 1.83, 1.86, 1.89, 1.94]}, "largest_move_of_a_host_atom_Å": 0.41, "percent_of_the_trapped_carrier_on_the_guest": 3}, "+1": {"nearest_atoms_Å": {"O": [1.77, 1.81, 1.89, 1.97]}, "largest_move_of_a_host_atom_Å": 0.31, "the_cell's_moment_μB": 0, "highest_filled_orbital": {"eV": 2.65, "percent_on_the_guest": 13}, "lowest_empty_orbital": {"eV": 4.24, "percent_on_the_guest": 1}}}}, "HSE06": {"moments_and_shares": "Hirshfeld's and Voronoi's, in our DFT code", "by_charge": {"+3": {"nearest_atoms_Å": {"O": [1.78, 1.82, 1.86, 1.88, 1.89]}, "largest_move_of_a_host_atom_Å": 0.41, "the_cell's_moment_μB": 0, "highest_filled_orbital": {"eV": -0.16, "percent_on_the_guest": 0}, "lowest_empty_orbital": {"eV": 5.33, "percent_on_the_guest": 1}}, "+1": {"nearest_atoms_Å": {"O": [1.76, 1.81, 1.88, 1.98]}, "largest_move_of_a_host_atom_Å": 0.32, "the_cell's_moment_μB": 0, "highest_filled_orbital": {"eV": 3.05, "percent_on_the_guest": 24}, "lowest_empty_orbital": {"eV": 5.34, "percent_on_the_guest": 5}}}}, "DD-RSH-CAM": {"moments_and_shares": "Hirshfeld's and Voronoi's, in our DFT code", "by_charge": {"+3": {"nearest_atoms_Å": {"O": [1.77, 1.81, 1.85, 1.87, 1.87]}, "largest_move_of_a_host_atom_Å": 0.44, "the_cell's_moment_μB": 0, "highest_filled_orbital": {"eV": -0.16, "percent_on_the_guest": 0}, "lowest_empty_orbital": {"eV": 6.36, "percent_on_the_guest": 1}}, "+1": {"nearest_atoms_Å": {"O": [1.75, 1.8, 1.85, 2.0]}, "largest_move_of_a_host_atom_Å": 0.33, "the_cell's_moment_μB": 0, "highest_filled_orbital": {"eV": 3.48, "percent_on_the_guest": 25}, "lowest_empty_orbital": {"eV": 6.37, "percent_on_the_guest": 6}}}}}, "structure": {"host": {"relaxed_in": "r²SCAN", "relaxed_by": "our DFT code", "cell": {"a": 5.153, "b": 5.225, "c": 5.33, "beta": 99.41}, "sites": [["Zr", "4e", 0.2239, 0.0421, 0.2903], ["O", "4e", 0.0504, 0.7427, 0.5221], ["O", "4e", 0.4311, 0.167, 0.6554]], "starting_structure": "a measured one from the Crystallography Open Database"}, "defect_in_r²SCAN": {"supercell_vectors_Å": [[6.014, -5.225, -5.27], [6.014, 5.225, -5.27], [3.43, 0.0, 10.51]], "the_16_nearest_atoms_from_the_guest_by_charge_Å": {"+3": [["O", -0.83, 1.41, 0.72], ["O", -0.2, -0.92, 1.55], ["O", -0.38, 0.57, -1.73], ["O", 0.18, -1.7, -0.81], ["O", 1.71, 0.8, -0.13], ["Zr", 1.66, -0.53, -1.89], ["Zr", -2.25, -0.02, 1.59], ["O", -2.64, -1.44, 0.05], ["Zr", -1.62, 2.24, -1.22], ["Zr", 0.96, 2.66, 1.07], ["O", 2.6, -1.56, -0.05], ["Zr", 1.03, -2.68, 1.02], ["O", 1.57, 1.14, 2.46], ["O", -3.16, 1.06, -0.17], ["O", 0.13, 3.24, -0.87], ["Zr", 3.18, -0.05, 1.46]], "+2": [["O", -0.71, 1.5, 0.73], ["O", -0.08, -0.93, 1.57], ["O", -0.3, 0.57, -1.75], ["O", 0.23, -1.7, -0.8], ["O", 1.77, 0.78, -0.14], ["Zr", 1.72, -0.55, -1.87], ["Zr", -2.13, -0.06, 1.55], ["Zr", -1.53, 2.23, -1.22], ["Zr", 1.04, 2.65, 1.05], ["O", -2.63, -1.53, 0.02], ["Zr", 1.1, -2.68, 1.02], ["O", 2.67, -1.58, -0.06], ["O", 1.65, 1.13, 2.45], ["O", -3.1, 1.05, -0.22], ["O", 0.22, 3.24, -0.9], ["Zr", 3.24, -0.06, 1.45]], "+1": [["O", -1.27, 1.23, -0.1], ["O", -0.94, -1.25, 0.91], ["O", 0.87, 0.86, 1.44], ["O", 1.37, 0.97, -1.03], ["Zr", 0.44, 2.65, 0.19], ["Zr", 0.87, -0.7, -2.47], ["Zr", 2.67, -0.28, 0.59], ["Zr", 0.45, -2.75, 0.06], ["Zr", -2.76, -0.22, 0.68], ["O", -0.91, 0.42, -2.68], ["O", 1.47, -1.73, 1.84], ["O", -0.29, -2.31, -1.87], ["Zr", -0.1, -0.66, 2.91], ["O", 2.25, -1.75, -0.91], ["O", -1.83, 0.4, 2.53], ["Zr", -2.1, 1.98, -2.04]]}}}, "notes": {"on all the methods": ["Charges from +3 to +1 were calculated, in a supercell of 72 atoms whose images lie 9.6 Å apart. There, at one mean-value k-point, away from Γ, VASP relaxed 55 defect structures with PBEsol, and then, with r²SCAN, the best at each charge that the defect held. A relaxation stops, often at its first step in the second functional, once it is predicted to gain under 4 meV more in the first or 8 meV in the second (16 after its first step), and that gain is counted. One that runs out of steps may have up to 50 meV left. The size correction (after Kumagai and Oba) uses a static permittivity of 17 to 23 by axis. Of the structures in PBEsol, 36 began from random places, at charges of +3, +2 and +1, and one of these came to no usable end. Where PBEsol left other forms near the best there, the lowest few were relaxed in r²SCAN too. Last, three in PBEsol began from the best structure of a nearby charge. That stage found no clearly lower state that is counted.", "Only its likeliest places and some random ones were calculated, so a lower one may have been missed.", "A guest that takes a host atom's site, and leaves that atom between the others, can count as this defect too, but the search often misses such forms. The values aren't compared with those of the two as separate defects, which may cost less.", "Only the nearest neighbours are listed, so longer bonds may be left out.", "Every value leaves out spin–orbit coupling, which in r²SCAN hardly changes the host's gap.", "The host was relaxed with its symmetry kept. On a coarser k-mesh that both codes took, VASP's gap with the supercell's PAW files differs from our DFT code's in HSE06 by +0.003 eV (+0.1%), and in DD-RSH-CAM by +0.014 eV (+0.2%).", "DD-RSH-CAM's share of exact exchange comes from the electronic permittivity in r²SCAN, and wasn't made self-consistent. Fitted to the screening in the random-phase approximation on r²SCAN's bands, its inverse range is 1.47 Å⁻¹.", "The search can still miss a lower structure. In 91 settled defects of a random sample, twelve further random starting structures at each charge that they held lowered the least energy at some Fermi level by over 0.1 eV in 11, in r²SCAN's first supercell. The median of those falls was 0.4 eV (17% of the gap), and the largest 1.9 eV. Counting unstable charges too, 27 of 424 states fell by over 0.1 eV. This record's values include no such further random structures.", "To scale any error here, 0.1 eV is 1.9% of this crystal's gap in HSE06. The tests and other runs of ours that the methods' notes cite mostly used earlier builds of the programs."], "on r²SCAN": ["Aligned by the mean electrostatic potential, HSE06's valence-band top lies 0.70 eV below r²SCAN's, and its conduction-band bottom 0.36 eV above r²SCAN's, whose gap is 4.15 eV with the supercell's settings. Unless it is said below, a deep level stays put while those edges move, so its depth changes by that edge's shift.", "With r²SCAN, VASP also relaxed the states that are stable or nearly so in a larger supercell, of 144 atoms whose images lie 12.5 Å apart, and corrected them likewise. That changed their energies by −0.08 eV at +3, −0.03 eV at +2, −0.02 eV at +2 with the electron trapped, +0.01 eV at +2 with the electron trapped in another way and −0.07 eV at +1. The results include those changes, while the structures and the relaxation that follows a capture are the first cell's. Any other charge takes the change of the nearest one that was repeated without a trapped carrier. Counting from the valence-band top, the first cell alone gave (+3/+2) at 4.13 eV; (+2/+1) unsettled at 4.47 eV; (+1/0) not settled.", "At the level (+3/+2) the electron is localised on a single Zr (one with 7 O neighbours). Its energy is taken from the orbital that it fills, in the distorted cell with that orbital empty, since r²SCAN would spread it out, and moves with the conduction-band bottom from r²SCAN to HSE06. The level (+2/+1) isn't settled, since if the localised electron comes out too deep, it comes out too near the conduction band. The crossing (+3/+1) doesn't depend on that, and lies 4.31 eV above the valence-band top. The level (+1/0) isn't settled: at a charge of 0, its electron might trap itself in so polar a crystal, and no distortion that would trap it was calculated. It isn't known whether the defect can turn negative.", "At a charge of +3, it has 5 O at 1.79 to 1.89 Å. At a charge of +1, it has 4 O at 1.77 to 1.97 Å. At a charge of +2 the defect has the localised electron. 64% of its orbital is on one Zr. The Zr's 7 bonds to O, of 2.04 to 2.26 Å, lengthen by between 0.00 and 0.10 Å.", "From its element at 0 K, whatever else that would form, it costs 0.49 eV less.", "At a charge of +2 the defect can capture a hole from the valence-band top, which frees 4.19 eV. The atoms then move, by 1.4 amu^½ Å in mass-weighted distance, and give 0.92 eV to phonons, so the emission peaks at 3.27 eV. Of that relaxation, 0.33 eV is the correction for the cell's size, mostly for the ions' polarisation beyond it. The motion and its forces are only those within the cell. By the forces that set off that motion, the phonons' mean energy is 75 meV, and so the Huang–Rhys factor is 12. That makes the band 0.62 eV wide at half its height in the cold, and 0.65 eV at 300 K. The two states' parabolas cross 2.9 eV up, which is the classical barrier to capture without light. Any error in HSE06's gap passes into these energies. Stiff modes rule the phonons' mean energy, so the Huang–Rhys factor is a lower bound. The hole is taken from its band's edge, though by this method it first traps itself in this crystal, by 0.38 eV, which would lower the zero-phonon line by as much. In our tests of an earlier version of this method in GaN, emission peaks were 0.15 to 0.9 eV too low, or 4 to 26% of its gap.", "These further numbers aren't settled. With a calculated band mass of 1.6 free-electron masses, a hydrogen-like model would bind the electron at a charge of 0 by roughly 0.053 eV.", "These numbers aren't settled, and are only for information. With the Fermi level at the valence-band top, the formation energy came out at 4.87 eV or less at a charge of 0. A bound isn't a run's energy, but that of the next charge with a weakly bound carrier added. Counted from the valence-band top, the runs put the level (+2/+1) at 4.42 eV.", "O₂ is taken as no richer than at 1000 K and 1 bar, and all else is at 0 K. With the Fermi level less than 2.97 eV above the valence-band top its energy is below zero, so it would form until it had pushed the Fermi level back.", "The charge +2 is stable by only 0.12 eV, which is within this method's error, so it may not be stable at all. HSE06 often makes so wide a gap too narrow, by a few tenths of an eV or, in the widest, by over 2 eV, so levels may lie further from one edge or both than is given, and one just inside the true gap may be missed. The edges' error also passes into the formation energies of charged states, and of those with a shallow or localised carrier.", "The chemical potentials rest on energies at 0 K in r²SCAN, by our DFT code, of the elements, the host and any competing phases, each relaxed within its symmetry and searched for lower magnetic states in small cells. Those phases were picked from lists of known and predicted crystals by earlier calculations and learned potentials' estimates, so one may have been missed. Unmeasured cells that seem to be only the host with a little of the guest weren't counted."], "on HSE06": ["Our DFT code then relaxed the perfect cell and four of the defect's structures in HSE06, on the same lattice. The perfect cell's atoms moved by up to 0.01 Å, which gained 0.04 eV, and the defect's structures were given the same moves beforehand. The valence-band top and the gap of 5.29 eV are HSE06's by our DFT code for the crystal's own cell, whose atoms were relaxed likewise, but on a k-mesh and with its symmetry kept. That widened the gap by 0.08 eV.", "At each structure's end our DFT code searched for a lower electronic state, with the net spin free. The atoms were held in that search, so it can miss a state that is lower only once they have moved. For the states that count it found none more than 0.03 eV lower.", "With r²SCAN, VASP also relaxed the states that are stable or nearly so in a larger supercell, of 144 atoms whose images lie 12.5 Å apart, and corrected them likewise. That changed their energies by −0.08 eV at +3, −0.02 eV at +2 and −0.07 eV at +1. HSE06 wasn't run in that cell, and its energies at those charges are given the same changes. Any other charge takes the change of the nearest one that was repeated without a trapped carrier. Where its own electron is spread and not trapped, that state takes the change of the one without it.", "As the Fermi level rises through the gap, the defect's charge goes from +3 to +1, then 0. (+3/+1) lies 4.36 eV above the valence-band top and 0.93 eV below the conduction-band bottom. It takes more than one electron at once (negative U), and there the charge +2 lies 0.12 eV higher. (+1/0) isn't settled: at a charge of 0, its electron might trap itself in so polar a crystal, and no distortion that would trap it was calculated. It isn't known whether the defect can turn negative.", "Counting from the valence-band top, the study from r²SCAN's energies, in HSE06's gap of 5.21 eV on r²SCAN's structure, has (+3/+2) at 4.19 eV; (+2/+1) unsettled at 4.42 eV; (+1/0) not settled. That study's energy at a charge of +2 isn't plain r²SCAN's, whose self-interaction tends to spread a carrier. The trapped electron's energy is taken from its orbital, as calculated in the same structure without that carrier.", "At a charge of +3, it has 5 O at 1.78 to 1.89 Å. At a charge of +1, it has 4 O at 1.76 to 1.98 Å.", "The defect's own relaxation in HSE06 gained 0.02 eV at +3, 0.02 eV at +2 and 0.01 eV at +1. With self-interaction taken out, the study in r²SCAN traps an electron 1.02 eV from the conduction-band bottom, at a charge of +2. Methods can differ by half an eV or more on such a carrier, even on one structure.", "The following capture's numbers are only for information, and aren't settled, since one of its two states isn't counted as stable. At a charge of +1 the defect can capture a hole from the valence-band top, which frees 4.23 eV. The atoms then move, by 8.2 amu^½ Å in mass-weighted distance, and give 1.60 eV to phonons, so the emission peaks at 2.63 eV. Of that relaxation, 0.35 eV is the correction for the cell's size, mostly for the ions' polarisation beyond it. The motion and its forces are only those within the cell. Any error in HSE06's gap passes into these energies. So this capture's relaxation probably includes a step from one well to another, which one pair of parabolas doesn't describe, and no phonon energy, Huang–Rhys factor, barrier or width is given. This capture is at the level (+2/+1), 4.23 eV above the valence-band top and 1.06 eV below the conduction-band bottom. That isn't among the levels above, since the state at a charge of +2 misses being stable by 0.12 eV where it comes nearest. In that state, with one unpaired electron and 51% of the atoms' spin on one Zr, it has 5 O at 1.80 to 1.95 Å.", "HSE06 often makes so wide a gap too narrow, by a few tenths of an eV or, in the widest, by over 2 eV, so levels may lie further from one edge or both than is given, and one just inside the true gap may be missed."], "on DD-RSH-CAM": ["Our DFT code then relaxed the perfect cell and four of the defect's structures in DD-RSH-CAM, on the same lattice. The perfect cell's atoms moved by up to 0.06 Å, which gained 0.17 eV, and the defect's structures were given the same moves beforehand. The valence-band top and the gap of 6.33 eV are DD-RSH-CAM's by our DFT code for the crystal's own cell, whose atoms were relaxed likewise, but on a k-mesh and with its symmetry kept. That widened the gap by 0.17 eV. DD-RSH-CAM's share of exact exchange falls from 100% at short range to 21% at long range, which is the inverse of the crystal's electronic permittivity, and is half way between at 0.3 Å. Where a band edge is made of d levels whose shell isn't full, DD-RSH-CAM's gap can be far too wide: by 1 to 3 eV in the monoxides from MnO to NiO (Liu et al., 2020, J. Phys.: Condens. Matter 32, 015502). In our tests it is 0.7 eV too wide in TiO₂, whose shell is empty, and in LiCoO₂, whose cobalt has no moment, it is 6.5 eV where HSE06 gives 4.2.", "At each structure's end our DFT code searched for a lower electronic state, with the net spin free. The atoms were held in that search, so it can miss a state that is lower only once they have moved. For the states that count it found none more than 0.03 eV lower.", "With r²SCAN, VASP also relaxed the states that are stable or nearly so in a larger supercell, of 144 atoms whose images lie 12.5 Å apart, and corrected them likewise. That changed their energies by −0.08 eV at +3, −0.02 eV at +2 and −0.07 eV at +1. DD-RSH-CAM wasn't run in that cell, and its energies at those charges are given the same changes. Any other charge takes the change of the nearest one that was repeated without a trapped carrier. Where its own electron is spread and not trapped, that state takes the change of the one without it.", "As the Fermi level rises through the gap, the defect's charge goes from +3 to +1, then 0. (+3/+1) lies 5.04 eV above the valence-band top and 1.29 eV below the conduction-band bottom. It takes more than one electron at once (negative U), and there the charge +2 lies 0.13 eV higher. (+1/0) isn't settled: at a charge of 0, its electron might trap itself in so polar a crystal, and no distortion that would trap it was calculated. It isn't known whether the defect can turn negative.", "Counting from the valence-band top, the study from r²SCAN's energies, in HSE06's gap of 5.2 eV, has (+3/+2) at 4.19 eV; (+2/+1) unsettled at 4.42 eV; (+1/0) not settled. That puts (+3/+2) 1.02 eV below HSE06's conduction-band bottom. That study's energy at a charge of +2 isn't plain r²SCAN's, whose self-interaction tends to spread a carrier. The trapped electron's energy is taken from its orbital, as calculated in the same structure without that carrier.", "At a charge of +3, it has 5 O at 1.77 to 1.87 Å. At a charge of +1, it has 4 O at 1.75 to 2.00 Å.", "The defect's own relaxation in DD-RSH-CAM gained 0.10 eV at +3, 0.09 eV at +2 and 0.07 eV at +1. With self-interaction taken out, the study in r²SCAN traps an electron 1.02 eV from the conduction-band bottom, at a charge of +2. Methods can differ by half an eV or more on such a carrier, even on one structure.", "The following capture's numbers are only for information, and aren't settled, since one of its two states isn't counted as stable. At a charge of +1 the defect can capture a hole from the valence-band top, which frees 4.92 eV. The atoms then move, by 8.3 amu^½ Å in mass-weighted distance, and give 1.59 eV to phonons, so the emission peaks at 3.33 eV. Of that relaxation, 0.36 eV is the correction for the cell's size, mostly for the ions' polarisation beyond it. The motion and its forces are only those within the cell. Any error in DD-RSH-CAM's gap passes into these energies. So this capture's relaxation probably includes a step from one well to another, which one pair of parabolas doesn't describe, and no phonon energy, Huang–Rhys factor, barrier or width is given. This capture is at the level (+2/+1), 4.92 eV above the valence-band top and 1.41 eV below the conduction-band bottom. That isn't among the levels above, since the state at a charge of +2 misses being stable by 0.13 eV where it comes nearest. In that state, with one unpaired electron and 53% of the atoms' spin on one Zr, it has 5 O at 1.79 to 1.94 Å."]}, "run_times": ["HSE06 single point, with a search for lower states, in our DFT code, 2 runs (72 to 73 atoms): 16 to 18 s each on one H200.", "HSE06 relaxation, with a search for lower states, in our DFT code, 5 runs (72 to 73 atoms): 16 to 28 s each on one H200.", "HSE06 band edges of the host in our DFT code (12 atoms): 12 s on 16 vCPUs (AMD EPYC).", "HSE06 relaxation of the host's own cell in our DFT code (12 atoms): 41 s on 8 vCPUs (AMD EPYC).", "HSE06 band edges of the host in our DFT code (12 atoms): 31 s on 8 vCPUs (Intel Xeon).", "DD-RSH-CAM single point, with a search for lower states, in our DFT code, 2 runs (72 to 73 atoms): 24 to 27 s each on one H200.", "DD-RSH-CAM relaxation, with a search for lower states, in our DFT code, 5 runs (72 to 73 atoms): 20 to 40 s each on one H200.", "DD-RSH-CAM band edges of the host in our DFT code (12 atoms): 20 s on 16 vCPUs (AMD EPYC).", "DD-RSH-CAM relaxation of the host's own cell in our DFT code (12 atoms): 230 s on 8 vCPUs (Intel Xeon).", "DD-RSH-CAM band edges of the host in our DFT code (12 atoms): 51 s on 8 vCPUs (AMD EPYC).", "HSE06 single point of a reference in our DFT code (1 atoms): 11 s on 8 vCPUs (AMD EPYC).", "r²SCAN single point, with a search for lower states, in our DFT code, 4 runs (72 to 73 atoms): 39 to 81 s each on 8 vCPUs (AMD EPYC).", "r²SCAN single point of a reference in our DFT code (1 atoms): 3 s on 8 vCPUs (AMD EPYC)."]}